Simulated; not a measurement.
{"series": "On surfaces of AlF₃, SiCl(CH₃)₃ hands one Cl to a metal atom, and leaves with one of the surface's halogen atoms", "what_changes": "the face or the site", "about": "These values are gathered from the members' own records, and the series may have further members that aren't given here. A pair of members is compared in the methods that have both. The methods disagree on it if two put it in opposite orders, each by more than any stated margin, and it's otherwise too close to tell if one is within that margin. Signs are counted likewise. A percentage is null where the mean size is within the margin. Agreement between methods doesn't show that they're right.", "quantities": [{"quantity": "the barrier from the lowest earlier minimum on the surface to the saddle, in eV", "methods_and_checks": ["A model of a step in thermal atomic layer etching. Materials and reagents are varied systematically, so this pair needn't be a known or workable etch. A star marks what is bound to the surface. Each gas is the one written molecule, though some would condense or form dimers, as those of Al and Ga do strongly. Plane-wave PAW DFT on slabs in the DFT code, with no zero-point terms. A learned potential proposed the structures, r²SCAN+rVV10 converged them, and any other method is a single point on those. This sort missed our check against the temperatures at which chlorosilanes begin to exchange Cl for F on fluoride powders, which tests only an order. Over 14 cases, the path's highest point over the free reagent in r²SCAN+rVV10 put 16 of 22 like pairs (73%) in the measured order, where the mark was 75% and chance gives 50%. No other reagent or sort of surface was tested. Si(CH₃)₄, which doesn't react, lay above SiCl₄ on 5 of the 5 fluorides that have both values, where the mark was 5 of 6. No single step's measured barrier was found. RPBE has no dispersion term, so can put a state that dispersion binds, as it does a large adsorbed molecule, far too high. The methods' agreement is therefore also counted without it. A search with twice the effort and another seed led DFT to a highest saddle or a product over 0.1 eV lower in 8 of 28 repeated cases (by up to 1.19 eV), and to another sort of outcome in 3. On bare oxides alone, it found a lower one in 4 of 7. "], "members": [{"member": "α-AlF₃(01-12) at its fivefold site", "note": "F* + SiCl(CH₃)₃ → Cl* + SiF(CH₃)₃. Si goes to a terminal F that isn't bonded to that Al atom. In r²SCAN+rVV10 this path's own products lie 0.5 eV above the saddle. Once the gas had left, the ligand moved to another atom.", "r²SCAN+rVV10": 0.61, "HSE06-D3(BJ)": 0.67, "rev-vdW-DF2": 0.62, "RPBE": 0.82, "ωB97M-V": 0.59}, {"member": "α-AlF₃(01-12) at its sixfold site", "note": "No reliable value was found."}, {"member": "α-AlF₃(01-12) with one added AlF₃ unit", "note": "F* + SiCl(CH₃)₃ → Cl* + SiF(CH₃)₃. Si goes to a terminal F of the same Al atom. Its own record lists a doubt. It counts from the gas bound at another site.", "r²SCAN+rVV10": 1.86, "HSE06-D3(BJ)": 1.84, "rev-vdW-DF2": 1.71, "RPBE": 1.22, "ωB97M-V": 1.83}], "agreement": {"margin": 0.03, "all methods but RPBE": {"on_each_member's_sign": {"agree": 2, "disagree": 0}, "on_each_pair's_order": {"agree": 1, "disagree": 0}}, "all methods": {"on_each_member's_sign": {"agree": 2, "disagree": 0}, "on_each_pair's_order": {"agree": 1, "disagree": 0}}, "HSE06-D3(BJ) against r²SCAN+rVV10": {"on_each_member's_sign": {"agree": 2, "disagree": 0}, "on_each_pair's_order": {"agree": 1, "disagree": 0}, "mean_difference": 0.02, "mean_absolute_difference_as_percent_of_the_mean_size": 3.2, "mean_absolute_difference_in_changes_between_members_as_percent_of_their_mean_size": 6.4}, "rev-vdW-DF2 against r²SCAN+rVV10": {"on_each_member's_sign": {"agree": 2, "disagree": 0}, "on_each_pair's_order": {"agree": 1, "disagree": 0}, "mean_difference": -0.07, "mean_absolute_difference_as_percent_of_the_mean_size": 6.5, "mean_absolute_difference_in_changes_between_members_as_percent_of_their_mean_size": 12.8}, "ωB97M-V against r²SCAN+rVV10": {"on_each_member's_sign": {"agree": 2, "disagree": 0}, "on_each_pair's_order": {"agree": 1, "disagree": 0}, "mean_difference": -0.025, "mean_absolute_difference_as_percent_of_the_mean_size": 2.0, "mean_absolute_difference_in_changes_between_members_as_percent_of_their_mean_size": 0.8}, "RPBE against r²SCAN+rVV10": {"on_each_member's_sign": {"agree": 2, "disagree": 0}, "on_each_pair's_order": {"agree": 1, "disagree": 0}, "mean_difference": -0.215, "mean_absolute_difference_as_percent_of_the_mean_size": 34.4, "mean_absolute_difference_in_changes_between_members_as_percent_of_their_mean_size": 68.0}}}, {"quantity": "the largest rise on the whole way from the reactants to the products, any desorption included, in eV", "methods_and_checks": ["A model of a step in thermal atomic layer etching. Materials and reagents are varied systematically, so this pair needn't be a known or workable etch. A star marks what is bound to the surface. Each gas is the one written molecule, though some would condense or form dimers, as those of Al and Ga do strongly. Plane-wave PAW DFT on slabs in the DFT code, with no zero-point terms. A learned potential proposed the structures, r²SCAN+rVV10 converged them, and any other method is a single point on those. This sort missed our check against the temperatures at which chlorosilanes begin to exchange Cl for F on fluoride powders, which tests only an order. Over 14 cases, the path's highest point over the free reagent in r²SCAN+rVV10 put 16 of 22 like pairs (73%) in the measured order, where the mark was 75% and chance gives 50%. No other reagent or sort of surface was tested. Si(CH₃)₄, which doesn't react, lay above SiCl₄ on 5 of the 5 fluorides that have both values, where the mark was 5 of 6. No single step's measured barrier was found. RPBE has no dispersion term, so can put a state that dispersion binds, as it does a large adsorbed molecule, far too high. The methods' agreement is therefore also counted without it. A search with twice the effort and another seed led DFT to a highest saddle or a product over 0.1 eV lower in 8 of 28 repeated cases (by up to 1.19 eV), and to another sort of outcome in 3. On bare oxides alone, it found a lower one in 4 of 7. "], "members": [{"member": "α-AlF₃(01-12) at its fivefold site", "note": "F* + SiCl(CH₃)₃ → Cl* + SiF(CH₃)₃. Si goes to a terminal F that isn't bonded to that Al atom. In r²SCAN+rVV10 this path's own products lie 0.5 eV above the saddle. Once the gas had left, the ligand moved to another atom. In r²SCAN+rVV10 it is the leaving molecule's desorption (with any later settling of the surface), after the exchange, from the most strongly bound state that a separate search found, into which no path was calculated. Along the path alone it's 1.16 eV.", "r²SCAN+rVV10": 1.83, "HSE06-D3(BJ)": 1.73, "rev-vdW-DF2": 1.6, "RPBE": 0.82, "ωB97M-V": 1.81}, {"member": "α-AlF₃(01-12) at its sixfold site", "note": "No reliable value was found."}, {"member": "α-AlF₃(01-12) with one added AlF₃ unit", "note": "F* + SiCl(CH₃)₃ → Cl* + SiF(CH₃)₃. Si goes to a terminal F of the same Al atom. Its own record lists a doubt. It counts from the gas bound at another site.", "r²SCAN+rVV10": 1.86, "HSE06-D3(BJ)": 1.84, "rev-vdW-DF2": 1.71, "RPBE": 1.26, "ωB97M-V": 1.83}], "agreement": {"margin": 0.03, "all methods but RPBE": {"on_each_member's_sign": {"agree": 2, "disagree": 0}, "on_each_pair's_order": {"agree": 0, "disagree": 0, "too_close_to_tell": 1}}, "all methods": {"on_each_member's_sign": {"agree": 2, "disagree": 0}, "on_each_pair's_order": {"agree": 0, "disagree": 0, "too_close_to_tell": 1}}, "HSE06-D3(BJ) against r²SCAN+rVV10": {"on_each_member's_sign": {"agree": 2, "disagree": 0}, "on_each_pair's_order": {"agree": 0, "disagree": 0, "too_close_to_tell": 1}, "mean_difference": -0.06, "mean_absolute_difference_as_percent_of_the_mean_size": 3.3, "mean_absolute_difference_in_changes_between_members_as_percent_of_their_mean_size": 266.7}, "rev-vdW-DF2 against r²SCAN+rVV10": {"on_each_member's_sign": {"agree": 2, "disagree": 0}, "on_each_pair's_order": {"agree": 0, "disagree": 0, "too_close_to_tell": 1}, "mean_difference": -0.19, "mean_absolute_difference_as_percent_of_the_mean_size": 10.3, "mean_absolute_difference_in_changes_between_members_as_percent_of_their_mean_size": 266.7}, "ωB97M-V against r²SCAN+rVV10": {"on_each_member's_sign": {"agree": 2, "disagree": 0}, "on_each_pair's_order": {"agree": 0, "disagree": 0, "too_close_to_tell": 1}, "mean_difference": -0.025, "mean_absolute_difference_as_percent_of_the_mean_size": 1.4, "mean_absolute_difference_in_changes_between_members_as_percent_of_their_mean_size": 33.3}, "RPBE against r²SCAN+rVV10": {"on_each_member's_sign": {"agree": 2, "disagree": 0}, "on_each_pair's_order": {"agree": 0, "disagree": 0, "too_close_to_tell": 1}, "mean_difference": -0.805, "mean_absolute_difference_as_percent_of_the_mean_size": 43.6, "mean_absolute_difference_in_changes_between_members_as_percent_of_their_mean_size": 1366.7}}}, {"quantity": "the saddle's energy from the gas, in eV", "methods_and_checks": ["A model of a step in thermal atomic layer etching. Materials and reagents are varied systematically, so this pair needn't be a known or workable etch. A star marks what is bound to the surface. Each gas is the one written molecule, though some would condense or form dimers, as those of Al and Ga do strongly. Plane-wave PAW DFT on slabs in the DFT code, with no zero-point terms. A learned potential proposed the structures, r²SCAN+rVV10 converged them, and any other method is a single point on those. This sort missed our check against the temperatures at which chlorosilanes begin to exchange Cl for F on fluoride powders, which tests only an order. Over 14 cases, the path's highest point over the free reagent in r²SCAN+rVV10 put 16 of 22 like pairs (73%) in the measured order, where the mark was 75% and chance gives 50%. No other reagent or sort of surface was tested. Si(CH₃)₄, which doesn't react, lay above SiCl₄ on 5 of the 5 fluorides that have both values, where the mark was 5 of 6. No single step's measured barrier was found. RPBE has no dispersion term, so can put a state that dispersion binds, as it does a large adsorbed molecule, far too high. The methods' agreement is therefore also counted without it. A search with twice the effort and another seed led DFT to a highest saddle or a product over 0.1 eV lower in 8 of 28 repeated cases (by up to 1.19 eV), and to another sort of outcome in 3. On bare oxides alone, it found a lower one in 4 of 7. "], "members": [{"member": "α-AlF₃(01-12) at its fivefold site", "note": "F* + SiCl(CH₃)₃ → Cl* + SiF(CH₃)₃. Si goes to a terminal F that isn't bonded to that Al atom. In r²SCAN+rVV10 this path's own products lie 0.5 eV above the saddle. Once the gas had left, the ligand moved to another atom.", "r²SCAN+rVV10": -0.54, "HSE06-D3(BJ)": -0.43, "rev-vdW-DF2": -0.35, "RPBE": 0.78, "ωB97M-V": -0.55}, {"member": "α-AlF₃(01-12) at its sixfold site", "note": "No reliable value was found."}, {"member": "α-AlF₃(01-12) with one added AlF₃ unit", "note": "F* + SiCl(CH₃)₃ → Cl* + SiF(CH₃)₃. Si goes to a terminal F of the same Al atom. Its own record lists a doubt.", "r²SCAN+rVV10": 0.71, "HSE06-D3(BJ)": 0.76, "rev-vdW-DF2": 0.75, "RPBE": 1.26, "ωB97M-V": 0.7}], "agreement": {"margin": 0.03, "all methods but RPBE": {"on_each_member's_sign": {"agree": 2, "disagree": 0}, "on_each_pair's_order": {"agree": 1, "disagree": 0}}, "all methods": {"on_each_member's_sign": {"agree": 1, "disagree": 1}, "on_each_pair's_order": {"agree": 1, "disagree": 0}}, "HSE06-D3(BJ) against r²SCAN+rVV10": {"on_each_member's_sign": {"agree": 2, "disagree": 0}, "on_each_pair's_order": {"agree": 1, "disagree": 0}, "mean_difference": 0.08, "mean_absolute_difference_as_percent_of_the_mean_size": 12.8, "mean_absolute_difference_in_changes_between_members_as_percent_of_their_mean_size": 4.8}, "rev-vdW-DF2 against r²SCAN+rVV10": {"on_each_member's_sign": {"agree": 2, "disagree": 0}, "on_each_pair's_order": {"agree": 1, "disagree": 0}, "mean_difference": 0.115, "mean_absolute_difference_as_percent_of_the_mean_size": 18.4, "mean_absolute_difference_in_changes_between_members_as_percent_of_their_mean_size": 12.0}, "ωB97M-V against r²SCAN+rVV10": {"on_each_member's_sign": {"agree": 2, "disagree": 0}, "on_each_pair's_order": {"agree": 1, "disagree": 0}, "mean_difference": -0.01, "mean_absolute_difference_as_percent_of_the_mean_size": 1.6, "mean_absolute_difference_in_changes_between_members_as_percent_of_their_mean_size": 0.0}, "RPBE against r²SCAN+rVV10": {"on_each_member's_sign": {"agree": 1, "disagree": 1}, "on_each_pair's_order": {"agree": 1, "disagree": 0}, "mean_difference": 0.935, "mean_absolute_difference_as_percent_of_the_mean_size": 149.6, "mean_absolute_difference_in_changes_between_members_as_percent_of_their_mean_size": 61.6}}}, {"quantity": "the adsorption energy, in eV", "methods_and_checks": ["A model of a step in thermal atomic layer etching. Materials and reagents are varied systematically, so this pair needn't be a known or workable etch. A star marks what is bound to the surface. Each gas is the one written molecule, though some would condense or form dimers, as those of Al and Ga do strongly. Plane-wave PAW DFT on slabs in the DFT code, with no zero-point terms. A learned potential proposed the structures, r²SCAN+rVV10 converged them, and any other method is a single point on those. This sort missed our check against the temperatures at which chlorosilanes begin to exchange Cl for F on fluoride powders, which tests only an order. Over 14 cases, the path's highest point over the free reagent in r²SCAN+rVV10 put 16 of 22 like pairs (73%) in the measured order, where the mark was 75% and chance gives 50%. No other reagent or sort of surface was tested. Si(CH₃)₄, which doesn't react, lay above SiCl₄ on 5 of the 5 fluorides that have both values, where the mark was 5 of 6. No single step's measured barrier was found. RPBE has no dispersion term, so can put a state that dispersion binds, as it does a large adsorbed molecule, far too high. The methods' agreement is therefore also counted without it. A search with twice the effort and another seed led DFT to a highest saddle or a product over 0.1 eV lower in 8 of 28 repeated cases (by up to 1.19 eV), and to another sort of outcome in 3. On bare oxides alone, it found a lower one in 4 of 7. "], "members": [{"member": "α-AlF₃(01-12) at its fivefold site", "note": "F* + SiCl(CH₃)₃ → Cl* + SiF(CH₃)₃. Once the gas had left, the ligand moved to another atom.", "r²SCAN+rVV10": -1.15, "HSE06-D3(BJ)": -1.09, "rev-vdW-DF2": -0.98, "RPBE": -0.04, "ωB97M-V": -1.13}, {"member": "α-AlF₃(01-12) at its sixfold site", "note": "F* + SiCl(CH₃)₃ → Cl* + SiF(CH₃)₃. Its own record lists a doubt.", "r²SCAN+rVV10": -1.15, "HSE06-D3(BJ)": -1.09, "rev-vdW-DF2": -0.98, "RPBE": -0.04, "ωB97M-V": -1.13}, {"member": "α-AlF₃(01-12) with one added AlF₃ unit", "note": "F* + SiCl(CH₃)₃ → Cl* + SiF(CH₃)₃. Its own record lists a doubt.", "r²SCAN+rVV10": -1.15, "HSE06-D3(BJ)": -1.09, "rev-vdW-DF2": -0.96, "RPBE": 0.04, "ωB97M-V": -1.13}], "agreement": {"margin": 0.03, "all methods but RPBE": {"on_each_member's_sign": {"agree": 3, "disagree": 0}, "on_each_pair's_order": {"agree": 0, "disagree": 0, "too_close_to_tell": 3}}, "all methods": {"on_each_member's_sign": {"agree": 2, "disagree": 1}, "on_each_pair's_order": {"agree": 0, "disagree": 0, "too_close_to_tell": 3}}, "HSE06-D3(BJ) against r²SCAN+rVV10": {"on_each_member's_sign": {"agree": 3, "disagree": 0}, "on_each_pair's_order": {"agree": 0, "disagree": 0, "too_close_to_tell": 3}, "mean_difference": 0.06, "mean_absolute_difference_as_percent_of_the_mean_size": 5.2, "mean_absolute_difference_in_changes_between_members_as_percent_of_their_mean_size": null}, "rev-vdW-DF2 against r²SCAN+rVV10": {"on_each_member's_sign": {"agree": 3, "disagree": 0}, "on_each_pair's_order": {"agree": 0, "disagree": 0, "too_close_to_tell": 3}, "mean_difference": 0.177, "mean_absolute_difference_as_percent_of_the_mean_size": 15.4, "mean_absolute_difference_in_changes_between_members_as_percent_of_their_mean_size": null}, "ωB97M-V against r²SCAN+rVV10": {"on_each_member's_sign": {"agree": 3, "disagree": 0}, "on_each_pair's_order": {"agree": 0, "disagree": 0, "too_close_to_tell": 3}, "mean_difference": 0.02, "mean_absolute_difference_as_percent_of_the_mean_size": 1.7, "mean_absolute_difference_in_changes_between_members_as_percent_of_their_mean_size": null}, "RPBE against r²SCAN+rVV10": {"on_each_member's_sign": {"agree": 2, "disagree": 1}, "on_each_pair's_order": {"agree": 0, "disagree": 0, "too_close_to_tell": 3}, "mean_difference": 1.14, "mean_absolute_difference_as_percent_of_the_mean_size": 98.8, "mean_absolute_difference_in_changes_between_members_as_percent_of_their_mean_size": null}}}, {"quantity": "the reaction energy, in eV", "methods_and_checks": ["A model of a step in thermal atomic layer etching. Materials and reagents are varied systematically, so this pair needn't be a known or workable etch. A star marks what is bound to the surface. Each gas is the one written molecule, though some would condense or form dimers, as those of Al and Ga do strongly. Plane-wave PAW DFT on slabs in the DFT code, with no zero-point terms. A learned potential proposed the structures, r²SCAN+rVV10 converged them, and any other method is a single point on those. This sort missed our check against the temperatures at which chlorosilanes begin to exchange Cl for F on fluoride powders, which tests only an order. Over 14 cases, the path's highest point over the free reagent in r²SCAN+rVV10 put 16 of 22 like pairs (73%) in the measured order, where the mark was 75% and chance gives 50%. No other reagent or sort of surface was tested. Si(CH₃)₄, which doesn't react, lay above SiCl₄ on 5 of the 5 fluorides that have both values, where the mark was 5 of 6. No single step's measured barrier was found. RPBE has no dispersion term, so can put a state that dispersion binds, as it does a large adsorbed molecule, far too high. The methods' agreement is therefore also counted without it. A search with twice the effort and another seed led DFT to a highest saddle or a product over 0.1 eV lower in 8 of 28 repeated cases (by up to 1.19 eV), and to another sort of outcome in 3. On bare oxides alone, it found a lower one in 4 of 7. "], "members": [{"member": "α-AlF₃(01-12) at its fivefold site", "note": "F* + SiCl(CH₃)₃ → Cl* + SiF(CH₃)₃. Once the gas had left, the ligand moved to another atom. A first search with the ligand held on the reacting atom put it 0.7 eV higher in r²SCAN+rVV10.", "r²SCAN+rVV10": -0.05, "HSE06-D3(BJ)": -0.05, "rev-vdW-DF2": -0.01, "RPBE": 0.07, "ωB97M-V": -0.07}, {"member": "α-AlF₃(01-12) at its sixfold site", "note": "F* + SiCl(CH₃)₃ → Cl* + SiF(CH₃)₃. The surface after is in the lowest form that was found with the ligand on that atom, and not the path's own. Its own record lists a doubt.", "r²SCAN+rVV10": -0.04, "rev-vdW-DF2": -0.01, "RPBE": 0.07, "HSE06-D3(BJ)": -0.05, "ωB97M-V": -0.07}, {"member": "α-AlF₃(01-12) with one added AlF₃ unit", "note": "F* + SiCl(CH₃)₃ → Cl* + SiF(CH₃)₃. Its own record lists a doubt.", "r²SCAN+rVV10": -0.08, "HSE06-D3(BJ)": -0.08, "rev-vdW-DF2": -0.04, "RPBE": -0.04, "ωB97M-V": -0.09}], "agreement": {"margin": 0.03, "all methods but RPBE": {"on_each_member's_sign": {"agree": 1, "disagree": 0, "too_close_to_tell": 2}, "on_each_pair's_order": {"agree": 0, "disagree": 0, "too_close_to_tell": 3}}, "all methods": {"on_each_member's_sign": {"agree": 1, "disagree": 2}, "on_each_pair's_order": {"agree": 0, "disagree": 0, "too_close_to_tell": 3}}, "HSE06-D3(BJ) against r²SCAN+rVV10": {"on_each_member's_sign": {"agree": 3, "disagree": 0}, "on_each_pair's_order": {"agree": 0, "disagree": 0, "too_close_to_tell": 3}, "mean_difference": -0.00333, "mean_absolute_difference_as_percent_of_the_mean_size": 5.9, "mean_absolute_difference_in_changes_between_members_as_percent_of_their_mean_size": null}, "rev-vdW-DF2 against r²SCAN+rVV10": {"on_each_member's_sign": {"agree": 1, "disagree": 0, "too_close_to_tell": 2}, "on_each_pair's_order": {"agree": 0, "disagree": 0, "too_close_to_tell": 3}, "mean_difference": 0.0367, "mean_absolute_difference_as_percent_of_the_mean_size": 64.7, "mean_absolute_difference_in_changes_between_members_as_percent_of_their_mean_size": null}, "ωB97M-V against r²SCAN+rVV10": {"on_each_member's_sign": {"agree": 3, "disagree": 0}, "on_each_pair's_order": {"agree": 0, "disagree": 0, "too_close_to_tell": 3}, "mean_difference": -0.02, "mean_absolute_difference_as_percent_of_the_mean_size": 35.3, "mean_absolute_difference_in_changes_between_members_as_percent_of_their_mean_size": null}, "RPBE against r²SCAN+rVV10": {"on_each_member's_sign": {"agree": 1, "disagree": 2}, "on_each_pair's_order": {"agree": 1, "disagree": 0, "too_close_to_tell": 2}, "mean_difference": 0.09, "mean_absolute_difference_as_percent_of_the_mean_size": 158.8, "mean_absolute_difference_in_changes_between_members_as_percent_of_their_mean_size": null}}}]}